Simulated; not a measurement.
{"formula": "SrP2S6", "space_group": "C2/c", "property": "band gap", "method": {"name": "HSE06, without phonons or spin–orbit coupling, but for the values that name the coupling", "program": "dft", "known_error": "In our tests on 150 semiconductors to which it gave 1 to 4 eV, HSE06 missed the measured gap by 0.3 eV on average, and was up to about 1 eV too narrow in ionic ones."}, "notes": ["HSE06's band edges were sought on its k-mesh, at points where the ground state's bands lie at or near their edges, and where its own levels pointed to a narrower gap. So a place that symmetry doesn't fix is usually taken from those bands, and is only rough.", "Coordinates of k are in the reciprocal axes of the conventional cell."], "structure": {"cell": {"a": 12.038, "b": 13.011, "c": 5.684, "beta": 98.77}, "sites": [["Sr", "4e", 0, 0.1294, 0.25], ["P", "8f", 0.2073, 0.4231, 0.2268], ["S", "8f", 0.1234, 0.0848, 0.7458], ["S", "8f", 0.1276, 0.3043, 0.0727], ["S", "8f", 0.1492, 0.4353, 0.5586]], "relaxed_in": "r²SCAN+rVV10", "starting_structure": "a calculated one from the Alexandria database"}, "values": {"band_gap_eV": 3.02, "gap_type": "indirect", "valence_top_at": "Γ", "conduction_bottom_at": "near k = (0.29, 0, −0.43)", "least_direct_gap_eV": 3.11, "least_direct_gap_at": "zone-boundary point k = (0, 1, 0)", "band_gap_with_spin_orbit_eV": 3.02}, "ground_state": {"method": "r²SCAN+rVV10", "program": "dft", "energy_above_hull_meV_per_atom": 95, "band_gap_eV": 2.34, "magnetic_order": "none"}, "notes_on_the_results": {"notes": ["Spin–orbit coupling doesn't change the gap in r²SCAN on this structure, and so is taken not to change HSE06's."]}, "run_times": {"this_property": ["HSE06 single point with band energies (18 atoms, 24 k-points, bands at 4 k-points): 19 s on 16 vCPUs (AMD EPYC).", "r²SCAN single point (18 atoms, 24 k-points): 10 s on 4 vCPUs (AMD EPYC).", "r²SCAN single point (18 atoms, 90 k-points): 7 s on 16 vCPUs (AMD EPYC).", "r²SCAN single point with band energies, 2 runs (18 atoms, 24 k-points): 8 s (bands at 27 k-points) and 12 s (bands at 45 k-points) on 16 vCPUs (AMD EPYC).", "r²SCAN+SOC single point with band energies (18 atoms, 24 k-points, with a search for the band edges over many further k-points): 14 s on 16 vCPUs (AMD EPYC).", "Together these used 17 vCPU-minutes.", "Of these, the runs added for a study of the band edges with spin–orbit coupling (methods run: r²SCAN, r²SCAN+SOC) used 12 vCPU-minutes.", "A calculation may also rest on runs that weren't added for it."]}}